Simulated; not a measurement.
{"material": "amorphous Y₃₈Al₃₄Hf₂₈ oxynitride with 44% N", "nominal_atomic_percent": {"Al": 14.5, "Hf": 11.94, "N": 25.23, "O": 32.11, "Y": 16.21}, "how_its_cells_were_made": "The learned potential PET-MAD-S 1.6 cooled 6 melts of about 102 atoms (starting temperature 4300 to 4500 K) at 95 to 99 K/ps, with its pressure corrected to DFT's, to 45% of their starting temperature, and then to 300 K in a few ps. VASP, in r²SCAN+rVV10 without spin, then relaxed each glass's atoms and volume at 0 K. Springs kept the hot anions from pairing. So fast a quench leaves more disorder than a real glass has, and the composition may really crystallise or unmix.", "cell": "Number 2 of 6. One cell's values scatter about the glass's.", "atoms_in_the_cell": {"Al": 15, "Hf": 12, "N": 25, "O": 33, "Y": 16}, "structure": {"method": "A learned potential's quench, last relaxed in r²SCAN+rVV10 by our DFT code.", "cubic_cell_side_angstrom": 10.967, "positions_angstrom": {"Al": [[3.58, 8.84, 1.65], [6.7, 2.49, 6.45], [8.02, 5.03, 2.97], [7.6, 10.13, 4.2], [2.94, 8.8, 9.8], [2.08, 4.12, 3.6], [9.29, 4.04, 5.46], [1.95, 7.3, 3.62], [5.09, 0.39, 5.42], [1.38, 0.02, 0.49], [6.66, 1.98, 1.2], [10.67, 10.16, 5.8], [6.88, 2.94, 8.92], [1.89, 3.82, 8.53], [5.34, 0.11, 2.63]], "Hf": [[5.21, 7.07, 4.43], [2.57, 9.9, 5.29], [4.01, 5.95, 9.25], [0.74, 3.27, 0.39], [0.56, 2.18, 5.73], [10.77, 5.54, 3.08], [10.11, 5.28, 8.27], [6.49, 5.49, 6.83], [5.94, 10.0, 10.48], [10.92, 9.27, 8.49], [3.38, 6.01, 1.33], [8.1, 10.7, 7.24]], "N": [[1.17, 8.51, 4.71], [5.32, 2.18, 5.36], [0.32, 3.99, 9.44], [5.73, 6.5, 8.48], [1.44, 9.87, 9.96], [9.18, 5.52, 4.37], [7.57, 3.32, 2.25], [7.56, 1.63, 7.85], [3.67, 7.46, 2.93], [4.96, 1.78, 1.92], [1.29, 9.98, 7.02], [3.32, 7.67, 0.16], [9.39, 9.81, 4.46], [9.38, 9.02, 7.1], [4.27, 10.03, 9.39], [6.69, 10.48, 5.8], [4.95, 5.26, 5.36], [2.32, 2.74, 4.73], [9.09, 5.89, 1.67], [2.13, 1.75, 0.28], [0.51, 3.7, 2.45], [10.49, 3.8, 6.81], [10.79, 0.34, 1.49], [1.51, 5.69, 4.36], [4.08, 10.77, 3.96]], "O": [[3.56, 3.73, 9.19], [9.15, 6.09, 9.93], [8.47, 6.15, 7.19], [7.56, 3.84, 5.72], [3.15, 7.68, 8.4], [6.45, 5.88, 3.04], [2.06, 4.88, 0.38], [6.98, 8.46, 3.76], [5.12, 9.73, 1.44], [6.5, 7.43, 6.05], [10.13, 0.8, 6.56], [7.1, 0.26, 2.93], [3.56, 4.21, 2.55], [0.25, 7.04, 8.14], [6.96, 9.68, 8.6], [2.28, 10.07, 1.8], [5.82, 3.64, 7.68], [3.95, 10.79, 6.71], [4.78, 5.29, 0.15], [9.38, 8.73, 1.56], [9.64, 8.63, 9.98], [7.18, 0.51, 0.23], [8.38, 3.9, 8.93], [1.05, 0.3, 4.54], [9.69, 2.69, 0.29], [0.79, 7.22, 2.2], [9.94, 2.66, 4.53], [9.87, 0.09, 9.09], [2.56, 5.18, 7.57], [6.37, 2.96, 10.6], [6.9, 8.29, 10.82], [3.81, 8.15, 5.69], [1.85, 2.31, 7.52]], "Y": [[1.88, 7.02, 6.59], [8.3, 4.36, 0.13], [5.52, 3.58, 3.59], [2.6, 1.24, 2.96], [10.96, 9.53, 2.92], [9.82, 2.19, 8.49], [8.66, 7.68, 5.41], [7.48, 7.68, 1.81], [3.76, 3.52, 6.37], [10.5, 7.18, 0.32], [9.62, 2.03, 2.53], [7.96, 7.67, 8.88], [9.21, 10.5, 0.13], [5.07, 8.83, 7.43], [2.59, 0.34, 8.43], [4.02, 3.12, 0.29]]}}, "density": {"method": "The volume that VASP's r²SCAN+rVV10 gave after the learned potential's quench.", "known_error": "It was 4% from the measured density (root mean square) in 45 oxide glasses and dense films.", "g_per_cm3": 6.1}, "thermal_conductivity": {"method": "Calculated by the harmonic theory of Allen and Feldman, in r²SCAN+rVV10 without spin, by our plane-wave PAW DFT code. That relaxed the cell's atoms again at its volume, to 0.003 eV/Å, and found its force constants by perturbation theory, at 500 eV and Γ. They were interpolated to 4×4×4 wavevectors, with the long-ranged forces of the Born charges. A mode's diffusivity sums its couplings to the others by the heat flux, and we gave that sum's delta function a Gaussian's standard deviation of 1.2 meV, which is four spacings of the lower half of the modes. The modes have Bose–Einstein statistics, and the structure is frozen at every temperature. Anharmonicity, the long free paths of sound waves, any electrons' heat and a film's interfaces are left out.", "known_error": "It usually reads low, and it failed its check on films. For about 55 bulk oxide glasses at room temperature, it gave a median 0.8 of the measured value, and 0.65 to 1.1 for eight in ten. About a quarter of those were measured as diffusivities, which we multiplied by our own heat capacities. For 19 oxide and nitride films the median was 0.8 too, but that range was 0.5 to 1.6, and it predicted the changes between one laboratory's films no better than assuming none. In–Zn and In–Ga–Zn oxides read 0.45 to 0.75, and no oxide of Hf or Zr could be checked. Other temperatures are nearly unchecked, and the cold values can be much lower still, as Si₃N₄'s was at 100 K.", "at_300_k_w_per_m_k": 0.81, "along_x_y_and_z_at_300_k_w_per_m_k": [0.778, 0.806, 0.847], "by_temperature_w_per_m_k": {"100 K": 0.381, "150 K": 0.538, "200 K": 0.658, "250 K": 0.746, "300 K": 0.81, "400 K": 0.891, "500 K": 0.936, "600 K": 0.964}}, "dielectric_response": {"method": "Perturbation theory in r²SCAN+rVV10 by our DFT code, on a shifted 2×2×2 mesh, with the ions' part from the harmonic modes at Γ. One soft mode can dominate that part in a cell.", "known_error": "These weren't themselves checked against measurements. In 356 oxide cells both constants were a median 2% above those of a method in VASP, whose static constant erred by about 25% against measured oxides. That one was 1.6 to 1.8 times too high for five of nine films with much La or Zr, and only 0.4 to 0.6 of the four highest measured constants, those of Nb₂O₅, SrTa₂O₆, LaLuO₃ and a bismuth borate.", "electronic_dielectric_constant": 4.74, "static_dielectric_constant": 20.2, "mean_born_charges_e": {"Al": 2.64, "Hf": 4.6, "N": -2.9, "O": -2.48, "Y": 3.71}}, "run_times": ["r²SCAN+rVV10 relaxation, perturbation theory with a field and Allen–Feldman sums in our DFT code (101 atoms): 699 s on 16 vCPUs (AMD EPYC)."]}